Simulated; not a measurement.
{"series": "Si3H8* → SiH3SiHSiH3* + H* on tetragonal MoSi₂(112)", "what_changes": "the layer that covers the face", "about": "These values are gathered from the members' own records, and the series may have further members that aren't given here. A pair of members is compared in the methods that have both. The methods disagree on it if two put it in opposite orders, each by more than any stated margin, and it's otherwise too close to tell if one is within that margin. Signs are counted likewise. A percentage is null where the mean size is within the margin. Agreement between methods doesn't show that they're right.", "quantities": [{"quantity": "the top above the free molecule, in eV", "methods_and_checks": ["Plane-wave PAW DFT. rev-vdW-DF2 made the structures and vibrations, from starts that learned potentials proposed, and r²SCAN+rVV10, optB88-vdW and RPBE are single points on those structures. optB88-vdW is close kin to rev-vdW-DF2, so their agreement shows little. RPBE has no dispersion, so it binds large fragments too weakly, to the slab and to each other. A star marks what is adsorbed. Energies are electronic, with no zero-point energy unless they say so. PET-MAD ran with D3 dispersion. A covered cell keeps its whole layer, and no barrier to getting through that is counted. Against 15 barriers of small molecules on Ru, Rh, Ir and NiAl, derived from measurements (three are those of functionals that match molecular beams, one of them RPBE), the mean absolute error was 0.41 eV (46% of the mean size) in rev-vdW-DF2, 0.50 (55%) in r²SCAN+rVV10, 0.35 (39%) in optB88-vdW and 0.16 (18%) in RPBE. On average rev-vdW-DF2 put the 7 from the gas 0.56 eV (77%) too low, the 5 splittings on the surface 0.29 eV (31%) too low and the 3 recombinations 0.28 eV (22%) too high. In rev-vdW-DF2, 29 differences between them of over 0.2 eV (0.87 on average) were 58% off, and 86% had the right sign. So rev-vdW-DF2 missed our pass mark (0.2 eV and 25%, with differences under 50% off and 85% right in sign). RPBE met it. Trends between faces are barely tested. No measured case had a halogen, a precursor or a large ligand, or was on Mo or a silicide. That check is of clean faces. Among spectators only two values were checked, water's binding among O on Ru and CO's barrier to burning among O on Rh (with 0.44 of a layer, against the measured 0.5), and the mean absolute error was 0.18 eV (20% of the mean size) in rev-vdW-DF2, 0.33 (37%) in r²SCAN+rVV10, 0.18 (21%) in optB88-vdW and 0.27 (30%) in RPBE. These are too few for a pass."], "members": [{"member": "none", "rev-vdW-DF2": -0.16, "r²SCAN+rVV10": -0.19, "optB88-vdW": -0.18, "RPBE": 0.7}, {"member": "C6H6*, 3 in the cell, or 1.8 a nm² (C6H6 is benzene, C6H6)", "note": "Its own record lists doubts.", "rev-vdW-DF2": -0.06, "r²SCAN+rVV10": -0.02, "optB88-vdW": -0.14, "RPBE": 1.31}, {"member": "(Cp)*, 6 in the cell, or 3.6 a nm² (Cp is cyclopentadienyl, C5H5)", "note": "Its own record lists doubts. ", "rev-vdW-DF2": 0.94, "r²SCAN+rVV10": 0.9, "optB88-vdW": 0.83, "RPBE": 2.63}, {"member": "N(CH3)2*, 5 in the cell, or 4.0 a nm²", "rev-vdW-DF2": 0.73, "r²SCAN+rVV10": 0.68, "optB88-vdW": 0.65, "RPBE": 2.66}, {"member": "I*, 7 in the cell, or 5.6 a nm²", "note": "Its own record lists doubts. ", "rev-vdW-DF2": 0.8, "r²SCAN+rVV10": 0.82, "optB88-vdW": 0.76, "RPBE": 2.67}, {"member": "Br*, 8 in the cell, or 6.5 a nm²", "note": "Its own record lists doubts. ", "rev-vdW-DF2": 0.81, "r²SCAN+rVV10": 0.74, "optB88-vdW": 0.7, "RPBE": 2.57}, {"member": "Cl*, 10 in the cell, or 8.1 a nm²", "note": "Its own record lists doubts. ", "rev-vdW-DF2": 1.39, "r²SCAN+rVV10": 1.53, "optB88-vdW": 1.34, "RPBE": 3.03}, {"member": "O*, 15 in the cell, or 12.1 a nm²", "note": "Its own record lists doubts. ", "rev-vdW-DF2": 0.46, "r²SCAN+rVV10": 0.41, "optB88-vdW": 0.39, "RPBE": 1.42}, {"member": "F*, 18 in the cell, or 14.5 a nm²", "note": "Its own record lists doubts.", "rev-vdW-DF2": 0.67, "r²SCAN+rVV10": 0.65, "optB88-vdW": 0.51, "RPBE": 1.98}, {"member": "Si*, 21 in the cell, or 16.9 a nm²", "note": "Its own record lists doubts. ", "rev-vdW-DF2": -0.27, "r²SCAN+rVV10": -0.19, "optB88-vdW": -0.32, "RPBE": 0.96}], "agreement": {"margin": 0.05, "all methods but RPBE": {"on_each_member's_sign": {"agree": 9, "disagree": 0, "too_close_to_tell": 1}, "on_each_pair's_order": {"agree": 40, "disagree": 0, "too_close_to_tell": 5}}, "all methods": {"on_each_member's_sign": {"agree": 7, "disagree": 3}, "on_each_pair's_order": {"agree": 37, "disagree": 2, "too_close_to_tell": 6}}, "r²SCAN+rVV10 against rev-vdW-DF2": {"on_each_member's_sign": {"agree": 9, "disagree": 0, "too_close_to_tell": 1}, "on_each_pair's_order": {"agree": 42, "disagree": 0, "too_close_to_tell": 3}, "mean_difference": 0.002, "mean_absolute_difference_as_percent_of_the_mean_size": 8.6, "mean_absolute_difference_in_changes_between_members_as_percent_of_their_mean_size": 12.3}, "optB88-vdW against rev-vdW-DF2": {"on_each_member's_sign": {"agree": 10, "disagree": 0}, "on_each_pair's_order": {"agree": 42, "disagree": 0, "too_close_to_tell": 3}, "mean_difference": -0.077, "mean_absolute_difference_as_percent_of_the_mean_size": 12.2, "mean_absolute_difference_in_changes_between_members_as_percent_of_their_mean_size": 7.7}, "RPBE against rev-vdW-DF2": {"on_each_member's_sign": {"agree": 7, "disagree": 3}, "on_each_pair's_order": {"agree": 39, "disagree": 2, "too_close_to_tell": 4}, "mean_difference": 1.46, "mean_absolute_difference_as_percent_of_the_mean_size": 232.4, "mean_absolute_difference_in_changes_between_members_as_percent_of_their_mean_size": 71.5}}}]}